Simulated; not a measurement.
{"formula": "SrCoF6", "space_group": "C2/m", "property": "phonon spectrum", "method": {"name": "harmonic phonons by finite displacements in r²SCAN+U", "program": "Our DFT code for the forces and phonopy 4.13 for the dynamical matrices, with our own scripts for the force constants, their interpolation and the sums", "known_error": "In our tests of r²SCAN, 11 of 136 crystals with a measured structure had an imaginary mode, and in 7 crystals whose lowest mode was at 20i to 73i cm⁻¹, VASP's lay within 9 cm⁻¹ of it. Those tests had phonopy's usual interpolation, and not this one, which hasn't been tested against measurement. It's least sure for the softest sound waves, which it can make too stiff or too soft, above all in layers, chains or molecules."}, "notes": ["The force constants are from frozen waves at 8 distinct wavevectors, on a superlattice that is at least 9 Å across.", "Its magnetic state has less symmetry than its space group, as has any distortion that comes with it, which can split modes, and where it makes two kinds of one named point, the softer is listed.", "The LO–TO splitting is from Born charges and ε∞ found by perturbation theory in our DFT code with PBEsol+U, on the crystal as relaxed in PBEsol+U, with a U of 3.32 eV on Co, so the longitudinal modes and the highest frequency are less sure than the rest.", "The optical frequencies at Γ are without the shift of the longitudinal modes.", "The zone's boundary is listed only where a wave doubles the cell.", "A negative frequency is an imaginary one.", "Wavevectors q are in the reciprocal axes of the conventional cell. After ≡ comes the shortest equivalent one.", "The remaining notes are on the crystal's structure and ground state.", "In our tests on five chlorides and bromides, the gap in r²SCAN with a U was up to 1.5 eV too narrow. We have tested no fluoride, whose gap may be several eV too narrow.", "r²SCAN+U can choose the wrong magnetic order, or give one to a crystal that really has none.", "With a U, an order of the d orbitals can distort a crystal far more than it really does."], "caution": "Some of these results are doubtful; see the notes after them.", "structure": {"cell": {"a": 6.077, "b": 7.145, "c": 4.614, "beta": 104.02}, "sites": [["Sr", "2a", 0, 0, 0], ["Co", "2d", 0, 0.5, 0.5], ["F", "4i", 0.2224, 0, 0.5705], ["F", "8j", 0.1037, 0.3272, 0.7767]], "relaxed_in": "r²SCAN+U (U = 2.3 eV on Co)", "starting_structure": "a calculated one, made by putting other elements into a structure from the Materials Project or the Crystallography Open Database and relaxing it with the learned potential PET-OMat"}, "values": {"has_imaginary_modes": true, "most_imaginary_frequency_cm-1": -42, "most_imaginary_at": "Γ", "highest_frequency_cm-1": 706, "optical_frequencies_at_gamma_cm-1": [-42, 97, 103, 144, 152, 152, 265, 265, 291, 312, 315, 316, 322, 328, 377, 496, 499, 606, 611, 629, 633], "highest_longitudinal_frequency_at_gamma_cm-1": 693, "frequencies_at_zone_boundary_cm-1": {"q = (0, 0, 1/2)": [65, 67, 92, 99, 110, 125, 138, 152, 163, 226, 263, 292, 300, 315, 323, 336, 337, 391, 486, 490, 601, 616, 646, 701], "q = (1/2, 1/2, 0)": [68, 70, 86, 96, 107, 120, 146, 149, 158, 233, 270, 289, 290, 318, 326, 326, 344, 391, 479, 490, 601, 620, 636, 706], "q = (1, 0, 0) ≡ (0, 1, 0)": [71, 77, 96, 96, 103, 142, 144, 145, 159, 209, 256, 260, 288, 318, 320, 332, 356, 391, 475, 524, 597, 598, 664, 682], "q = (1/2, 1/2, 1/2)": [74, 77, 98, 101, 102, 137, 147, 147, 159, 204, 260, 278, 287, 304, 326, 336, 352, 393, 472, 530, 599, 614, 662, 667], "q = (1, 0, 1/2) ≡ (0, 1, 1/2)": [91, 99, 103, 104, 109, 134, 137, 138, 177, 183, 251, 270, 281, 291, 327, 334, 340, 410, 524, 532, 602, 604, 628, 652]}, "dispersion_cm-1": {"(ζ, 0, 0)": {"ζ = 0": [-42, 0, 0, 0, 97, 109, 144, 152, 212, 265, 265, 291, 312, 315, 316, 322, 328, 377, 496, 499, 609, 611, 633, 688], "ζ = 1/4*": [27, 33, 39, 73, 102, 105, 139, 150, 199, 259, 267, 290, 306, 313, 320, 323, 333, 382, 488, 494, 607, 615, 641, 690], "ζ = 1/2*": [62, 70, 84, 90, 119, 128, 129, 145, 164, 243, 265, 287, 294, 318, 321, 327, 343, 389, 482, 484, 600, 622, 658, 687], "ζ = 3/4*": [76, 83, 91, 109, 113, 126, 137, 143, 156, 222, 259, 271, 289, 319, 323, 328, 352, 392, 477, 501, 596, 615, 673, 675], "ζ = 1": [71, 77, 96, 96, 103, 142, 144, 145, 159, 209, 256, 260, 288, 318, 320, 332, 356, 391, 475, 524, 597, 598, 664, 682]}, "(0, ζ, 0)": {"ζ = 0": [-42, 0, 0, 0, 103, 144, 152, 152, 163, 265, 265, 291, 312, 315, 316, 322, 329, 377, 496, 499, 606, 611, 629, 692], "ζ = 1/4*": [24, 28, 38, 52, 100, 140, 145, 154, 162, 256, 264, 291, 298, 315, 319, 323, 340, 379, 494, 499, 605, 609, 635, 692], "ζ = 1/2*": [46, 52, 93, 94, 96, 130, 131, 157, 157, 236, 262, 281, 289, 316, 324, 324, 350, 385, 485, 509, 603, 604, 648, 689], "ζ = 3/4*": [63, 71, 91, 105, 116, 129, 132, 151, 159, 217, 258, 266, 288, 319, 321, 330, 355, 389, 478, 519, 599, 600, 660, 685], "ζ = 1": [71, 77, 96, 96, 103, 142, 144, 145, 159, 209, 256, 260, 288, 318, 320, 332, 356, 391, 475, 524, 597, 598, 664, 682]}, "(0, 0, ζ)": {"ζ = 0": [-42, 0, 0, 0, 97, 120, 144, 152, 198, 265, 266, 291, 312, 315, 318, 322, 328, 378, 496, 499, 611, 616, 633, 684], "ζ = 1/8*": [-17, 22, 29, 46, 93, 120, 144, 149, 196, 260, 265, 292, 309, 312, 321, 325, 330, 380, 494, 497, 609, 616, 635, 687], "ζ = 1/4*": [40, 55, 59, 85, 89, 120, 141, 143, 190, 247, 264, 296, 301, 312, 322, 330, 334, 384, 491, 494, 606, 616, 640, 693], "ζ = 3/8*": [55, 75, 79, 88, 115, 125, 132, 140, 179, 233, 263, 295, 299, 314, 323, 334, 336, 389, 488, 491, 602, 616, 645, 699], "ζ = 1/2": [65, 67, 92, 99, 110, 125, 138, 152, 163, 226, 263, 292, 300, 315, 323, 336, 337, 391, 486, 490, 601, 616, 646, 701]}}, "density_of_states": {"bin_width_cm-1": 40, "percent_of_modes": [1, 7, 14, 14, 2, 3, 6, 11, 12, 4, 0, 1, 6, 1, 2, 8, 5, 2], "percent_imaginary": 0.1}, "mean_frequency_cm-1": null, "zero_point_energy_meV_per_atom": null, "vibrational_entropy_J_per_K_mol_atoms": null, "isochoric_heat_capacity_J_per_K_mol_atoms": null}, "ground_state": {"method": "r²SCAN+U", "program": "our DFT code", "energy_above_hull_meV_per_atom": 0, "magnetic_order": "antiferromagnetic"}, "notes_on_the_results": {"notes": ["For the interpolation, each force constant, apart from the dipoles' part, which is summed by Ewald's method, is shared among its pair's periodic images, with weights that fall as the seventh power of their distance, and the shares are then adjusted to meet Born and Huang's conditions of rotational invariance and zero stress. That leaves the modes at the superlattice's own wavevectors as they were calculated.", "There are imaginary modes at 1 of the 8 wavevectors that were calculated. The lowest calculated mode is 42i cm⁻¹ at Γ. It has 100% of its kinetic energy on F. F moves furthest. So the crystal would distort at 0 K, unless zero-point motion prevents it. Heat can make such a structure stable, which harmonic phonons can't show.", "The sums over the modes don't count as values, since they need every mode to be real. With every imaginary mode taken as a real one of the same size, the sums over the zone give a mean frequency of 304 cm⁻¹, a zero-point energy of 56.6 meV per atom, and at 298 K an entropy of 23.9 and a heat capacity of 20.2 J/(K·mol of atoms). The lowest gap in the spectrum runs from 356 to 377 cm⁻¹.", "The forces are those of its calculated antiferromagnetic order at 0 K.", "Its d or f orbitals are ordered, and how its modes split depends on which of their states the search found.", "The dispersion's lines are in the reciprocal axes of the conventional cell, and run from Γ up to the wave that doubles the primitive cell. A point with * is interpolated, which is least sure for the lowest branches, and can make a real mode imaginary, or an imaginary one real. At ζ = 0 the longitudinal modes have their shift for that direction. On a superlattice under 10 Å across, a low mode with * can be off by half or more, as one was in our test of HfVGe. The moments make some equivalent directions unlike. Each line is only one of those, and its indices don't say which.", "The remaining notes are on the crystal's structure and ground state.", "The crystal's structure is within 0.1 Å of space group R-3m.", "The crystal's relaxation began in space group R-3m with 8 atoms in the primitive cell, and didn't keep that symmetry."]}, "run_times": {"this_property": ["Our DFT code, r²SCAN+U single point, 124 runs (spin-polarised): from 15 s (16 atoms, 144 k-points) to 58 s (32 atoms, 72 k-points) on 16 vCPUs (AMD EPYC), summing to 76 min.", "Our DFT code, PBEsol+U single point, 4 runs (16 atoms, spin-polarised): from 9 s (32 k-points, light settings) to 15 s (48 k-points) on 4 vCPUs (AMD EPYC), summing to 47 s.", "Our DFT code, PBEsol+U single point (16 atoms, 210 k-points, spin-polarised): 14 s on 16 vCPUs (AMD EPYC).", "Our DFT code, PBEsol+U search for the lowest filling of the orbitals, 2 runs (16 atoms, 12 k-points, spin-polarised, light settings): 10 to 59 s each on 4 vCPUs (AMD EPYC).", "Our DFT code, PBEsol+U relaxation (16 atoms, 48 k-points, spin-polarised, 12 steps): 25 s on 16 vCPUs (AMD EPYC).", "Our DFT code, PBEsol+U single point with band energies, 3 runs (16 atoms, 210 k-points, spin-polarised): from 13 s (bands at 15 k-points) to 19 s (bands at 178 k-points) on 16 vCPUs (AMD EPYC), summing to 49 s.", "Our DFT code, PBEsol+U DFPT permittivity and Born charges with their ground state (16 atoms, 140 k-points, further k-points of its own for the field's response, spin-polarised): 3.0 min on 16 vCPUs (AMD EPYC).", "phonopy, phonon spectrum and thermal properties from given force constants (8 atoms): 3 s on 4 vCPUs (Intel Xeon).", "phonopy, phonon spectrum and thermal properties from given force constants (8 atoms): 27 s on 1 vCPU (Intel Xeon).", "phonopy, phonon density of states from given force constants (8 atoms): 10 s on 1 vCPU (Intel Xeon).", "phonopy, phonon dispersion from given force constants (8 atoms): 1 s on 1 vCPU (Intel Xeon).", "Together these used 22 vCPU-hours."]}}